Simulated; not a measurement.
{"series": "Capture at the (-4/-5) level of defects on a site of Al in α-Al₂O₃", "what_changes": "the atom that is put in", "about": "These values are gathered from the members' own records, and the series may have further members that aren't given here. A pair of members is compared in the methods that have both. The methods disagree on it if two put it in opposite orders, each by more than any stated margin, and it's otherwise too close to tell if one is within that margin. Signs are counted likewise. A percentage is null where the mean size is within the margin. Agreement between methods doesn't show that they're right.", "quantities": [{"quantity": "the level above the valence band, in eV", "methods_and_checks": ["DFT, in supercells of 120 to 224 sites, with the screened hybrid HSE06, r²SCAN with 1/ε∞ of exact exchange (DD-r²SCAN), the middle-range hybrid HISS and plain r²SCAN. Each has its own band edges and its own curves, along the line between the two charges' minima. A small v is a vacancy. HSE06's levels passed their lab check, missing 55 measured ones, mostly in Si, Ge and GaN, by 0.13 eV on average (10% of the gap), while HISS's and r²SCAN's failed it. HSE06's differences within a host missed by 0.14 eV, nearly their own mean size, its only three in oxides were about 0.4 eV too shallow, and no gate oxide or silicon nitride was checked."], "members": [{"member": "Ru_Al", "note": "-4 is never the stable charge. Its own record has further notes.", "HSE06": 7.53, "DD-r²SCAN": 8.78, "HISS": 8.36, "r²SCAN": 6.77}, {"member": "Pt_Al", "note": "-4 is never the stable charge. Its own record has further notes. In Pt_Al(-4), Pt has left its site. The search for starts, in HSE06 or r²SCAN, met a state well under its own lowest Pt_Al(-5), at this charge or another, in which the host had rearranged further or another defect had formed. That state wasn't taken as a start.", "HSE06": 6.71, "DD-r²SCAN": 7.79, "HISS": 7.39, "r²SCAN": 5.96}], "agreement": {"margin": 0.03, "all methods": {"on_each_member's_sign": {"agree": 2, "disagree": 0}, "on_each_pair's_order": {"agree": 1, "disagree": 0}}, "DD-r²SCAN against HSE06": {"on_each_member's_sign": {"agree": 2, "disagree": 0}, "on_each_pair's_order": {"agree": 1, "disagree": 0}, "mean_difference": 1.16, "mean_absolute_difference_as_percent_of_the_mean_size": 16.4, "mean_absolute_difference_in_changes_between_members_as_percent_of_their_mean_size": 20.7}, "HISS against HSE06": {"on_each_member's_sign": {"agree": 2, "disagree": 0}, "on_each_pair's_order": {"agree": 1, "disagree": 0}, "mean_difference": 0.755, "mean_absolute_difference_as_percent_of_the_mean_size": 10.6, "mean_absolute_difference_in_changes_between_members_as_percent_of_their_mean_size": 18.3}, "r²SCAN against HSE06": {"on_each_member's_sign": {"agree": 2, "disagree": 0}, "on_each_pair's_order": {"agree": 1, "disagree": 0}, "mean_difference": -0.755, "mean_absolute_difference_as_percent_of_the_mean_size": 10.6, "mean_absolute_difference_in_changes_between_members_as_percent_of_their_mean_size": 1.2}}}, {"quantity": "the mean of the two charges' relaxation energies, in eV", "methods_and_checks": ["DFT, in supercells of 120 to 224 sites, with the screened hybrid HSE06, r²SCAN with 1/ε∞ of exact exchange (DD-r²SCAN), the middle-range hybrid HISS and plain r²SCAN. Each has its own band edges and its own curves, along the line between the two charges' minima. A small v is a vacancy. These missed their lab check: 20 in HSE06, mostly in GaN, were too large by 0.17 eV on average (53% of their mean), as an offset and not a factor, though changes within a host were good to 28%."], "members": [{"member": "Ru_Al", "note": "-4 is never the stable charge. Its own record has further notes.", "HSE06": 1.31, "DD-r²SCAN": 1.37, "HISS": 1.37, "r²SCAN": 1.29}, {"member": "Pt_Al", "note": "-4 is never the stable charge. Its own record has further notes. In Pt_Al(-4), Pt has left its site.", "HSE06": 2.08, "DD-r²SCAN": 2.26, "HISS": 2.26, "r²SCAN": 2.03}], "agreement": {"margin": 0.03, "all methods": {"on_each_member's_sign": {"agree": 2, "disagree": 0}, "on_each_pair's_order": {"agree": 1, "disagree": 0}}, "DD-r²SCAN against HSE06": {"on_each_member's_sign": {"agree": 2, "disagree": 0}, "on_each_pair's_order": {"agree": 1, "disagree": 0}, "mean_difference": 0.12, "mean_absolute_difference_as_percent_of_the_mean_size": 7.1, "mean_absolute_difference_in_changes_between_members_as_percent_of_their_mean_size": 15.6}, "HISS against HSE06": {"on_each_member's_sign": {"agree": 2, "disagree": 0}, "on_each_pair's_order": {"agree": 1, "disagree": 0}, "mean_difference": 0.12, "mean_absolute_difference_as_percent_of_the_mean_size": 7.1, "mean_absolute_difference_in_changes_between_members_as_percent_of_their_mean_size": 15.6}, "r²SCAN against HSE06": {"on_each_member's_sign": {"agree": 2, "disagree": 0}, "on_each_pair's_order": {"agree": 1, "disagree": 0}, "mean_difference": -0.035, "mean_absolute_difference_as_percent_of_the_mean_size": 2.1, "mean_absolute_difference_in_changes_between_members_as_percent_of_their_mean_size": 3.9}}}, {"quantity": "the classical barrier to capturing an electron, in eV, where the level is in the gap and the curves give one under 2.5", "methods_and_checks": ["DFT, in supercells of 120 to 224 sites, with the screened hybrid HSE06, r²SCAN with 1/ε∞ of exact exchange (DD-r²SCAN), the middle-range hybrid HISS and plain r²SCAN. Each has its own band edges and its own curves, along the line between the two charges' minima. A small v is a vacancy. These missed their lab check: half of 16 in HSE06 were 0.12 to 2.3 eV where the measured activation energy is under 0.09, so a high one doesn't show that the real capture is slow."], "members": [{"member": "Ru_Al", "note": "-4 is never the stable charge. Its own record has further notes.", "DD-r²SCAN": 0.0, "HISS": 0.02}, {"member": "Pt_Al", "note": "-4 is never the stable charge. Its own record has further notes. In Pt_Al(-4), Pt has left its site.", "DD-r²SCAN": 0.01, "HISS": 0.09}]}]}